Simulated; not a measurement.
{"material": "amorphous SiO₂/largely crystalline HfO₂ with an oxide layer of 50% Ga and 50% Nb", "family": "dipole layers between amorphous silica and largely crystalline hafnia", "design": {"dopant": "Ga", "codopant": "Nb", "share": 50}, "added_cations_1e14_per_cm2": {"Ga": 3.63, "Nb": 3.63}, "method": "Learned potentials made this structure. NEP89 quenched the two films, and PET-MAD relaxed them, and then, with every mass set to 25 u, melted the middle of the stack at 5000 K, held it at 3200 K for 4.5 ps, cooled it to 1400 K in 9 ps and then to 100 K, and relaxed it. r²SCAN at 500 eV (PAW, Γ point, dipole correction) then relaxed it for up to 12 steps, towards 0.12 eV/Å. Atoms tagged 0 stayed where the potentials put them, and those tagged 2 moved as one body. The undoped stacks' and crystalline oxides' values were calculated beforehand in the DFT code, with the same PAW files. A threshold shift is the vacuum step of a blank, which is the same stack with a layer of HfO₂, less this stack's.", "check_against_measurements": "This method missed its check: for six elements, differences between mean shifts were 0.32 V off, where 0.25 was allowed and predicting no change gives 0.44. That supports a large change's direction, and not its size. The other quantities are unchecked. No measured shift was compared for Ga. No measured shift was compared for Nb.", "limits": "There is no silicon channel, gate metal or fixed charge, and the layer was put at the interface by hand. The potentials have no explicit long-range electrostatics. PET-MAD's energies favour large dipoles more than r²SCAN's do, so it probably exaggerates differences between layers. The slab's free faces can set its gap. The melt's height is fixed by an assumed volume for each oxide, which the added thickness mostly repeats.", "note": "This is one small glass. Its step scatters from glass to glass by 0.6 to 1.2 V, depending on the layer, so only the mean of many is a prediction. A state's shares are as the DFT code divides it among the atoms, and another division would give other shares.", "zero_of_the_shifts": "The blank only adds HfO₂ to HfO₂, which should shift nothing, yet its vacuum step lies 0.26 ± 0.05 V from that of the stack with no layer, for an unknown cause. So the zero of these shifts is unsure by about that much, and those from the blank were mostly more negative than the measured ones. This layer's mean shift is negative from the blank and positive from the stack with no layer, so the calculation doesn't show which way it moves a threshold.", "threshold_shift_of_all_cells_V": {"mean": -0.053, "standard_error": 0.07, "cells": 127, "mean_from_the_stack_with_no_layer": 0.209}, "r2SCAN": {"vacuum_step_hafnia_less_silica_eV": -1.958, "slab_gap_eV": 3.284, "highest_filled_state_shares": {"Si": 0.02, "O": 0.96, "Hf": 0.0, "Ga": 0.02, "Nb": 0.0}, "lowest_empty_state_shares": {"Si": 0.01, "O": 0.33, "Hf": 0.01, "Ga": 0.01, "Nb": 0.63}, "threshold_shift_V": 0.093, "largest_force_left_eV_per_angstrom": 0.087, "dopants": {"Ga": {"effective_coordination_number": 4.16, "oxygen_bond_angstrom": 1.863, "share_of_its_oxygens_on_Si": 0.53, "share_of_its_oxygens_on_Hf": 0.13}, "Nb": {"effective_coordination_number": 4.77, "oxygen_bond_angstrom": 1.945, "share_of_its_oxygens_on_Si": 0.37, "share_of_its_oxygens_on_Hf": 0.32}}, "Si_O_Si_bridges": 41, "oxygens_on_one_Si": 14, "O_O_bonds": 0}, "structure_from_the_learned_potentials": {"cell_angstrom": [10.5, 10.5, 29.0], "elements": "Si O O O O Si O Si O O O O O O O O Si O O O O Si Si O Si Si Si Si O O O O O O O O O Si O O O Si Si O O O Si O Si Si Si Si O O Si O O O O O O O Si Si O O Si Si O Si O O O O O O O Hf O O O O O O Hf Hf Hf Hf Hf Hf Hf O O Hf Hf Hf Hf Hf Hf Hf Hf Hf Hf O O O O O Hf O O O Hf O O Hf O O O O O O O O O O O O O Hf O O Hf O O O O O Hf O O O O O O Ga Ga Nb O O Ga O O O O Ga Nb O Nb O O O O O Nb O O O", "tags": "000001100110010111111111100010001000000110111110011101001001010011111110221112121112121112222121111112212212211121221112221222122211222211122112111111111111111111111111", "positions_angstrom": [[9.438, 1.567, 7.408], [3.667, 6.087, 7.568], [10.252, 8.343, 5.788], [7.912, 2.169, 7.561], [0.241, 3.894, 8.689], [1.134, 9.369, 16.184], [3.936, 5.755, 17.634], [0.986, 3.529, 7.316], [6.335, 0.138, 7.323], [5.932, 6.784, 12.327], [5.465, 1.019, 11.632], [3.45, 8.221, 9.091], [4.907, 9.695, 5.431], [9.317, 4.12, 10.685], [9.073, 8.654, 8.287], [7.569, 9.784, 15.462], [0.667, 7.187, 11.423], [9.328, 10.463, 13.603], [0.953, 5.866, 10.466], [8.706, 7.894, 13.882], [3.814, 9.907, 12.994], [6.041, 7.456, 10.878], [8.906, 9.29, 14.644], [1.843, 8.201, 11.791], [10.249, 5.02, 9.725], [6.342, 1.71, 7.678], [2.511, 9.424, 8.501], [1.383, 8.343, 5.991], [2.794, 1.757, 12.926], [2.467, 2.821, 7.438], [5.47, 8.047, 7.371], [5.261, 2.635, 6.862], [6.723, 3.405, 11.099], [9.355, 0.16, 6.628], [1.267, 4.969, 6.642], [10.402, 2.577, 6.552], [9.43, 6.233, 9.028], [3.481, 10.419, 5.843], [10.253, 1.352, 8.802], [1.769, 10.361, 9.6], [5.317, 6.615, 9.659], [2.72, 5.62, 6.321], [2.716, 2.854, 11.708], [8.566, 2.264, 12.414], [5.824, 1.884, 9.205], [5.354, 8.946, 10.957], [9.769, 1.276, 12.813], [7.583, 8.795, 6.042], [6.082, 9.27, 6.507], [5.561, 2.357, 10.72], [5.227, 10.014, 12.149], [8.965, 7.679, 9.566], [2.229, 6.995, 5.557], [10.495, 0.751, 11.451], [9.071, 9.065, 6.698], [2.196, 9.582, 5.272], [1.702, 2.352, 10.538], [1.453, 8.596, 7.597], [3.56, 4.339, 5.655], [7.538, 7.682, 10.292], [3.37, 10.364, 7.483], [10.023, 8.088, 10.723], [4.518, 7.212, 8.38], [3.714, 2.834, 6.341], [5.548, 8.075, 15.227], [7.502, 5.935, 15.064], [6.066, 9.575, 14.878], [8.173, 3.711, 11.762], [0.16, 2.22, 13.873], [0.776, 1.078, 10.063], [4.14, 3.109, 10.993], [3.457, 1.497, 5.412], [0.334, 9.623, 21.701], [3.839, 1.849, 21.909], [7.409, 5.858, 17.903], [0.484, 2.937, 17.987], [5.624, 0.475, 19.905], [7.337, 0.377, 23.29], [5.477, 3.205, 20.066], [7.333, 9.622, 21.703], [2.085, 0.511, 19.797], [2.512, 6.924, 14.033], [2.12, 3.178, 19.984], [5.585, 6.784, 23.721], [7.33, 4.61, 19.681], [3.837, 0.375, 23.288], [8.901, 2.056, 18.056], [7.393, 9.864, 19.523], [2.004, 7.192, 18.261], [2.086, 8.214, 22.186], [9.086, 2.967, 22.205], [9.084, 4.341, 23.675], [2.087, 1.527, 23.725], [9.084, 7.113, 18.545], [5.586, 8.214, 22.185], [0.432, 9.799, 19.581], [2.206, 1.749, 18.164], [5.58, 1.886, 18.458], [5.605, 7.229, 18.349], [3.792, 4.531, 19.553], [3.861, 9.796, 19.582], [7.335, 5.633, 23.3], [3.835, 5.634, 23.299], [5.631, 8.46, 20.018], [9.085, 6.782, 23.721], [5.584, 9.588, 23.652], [5.548, 5.754, 19.72], [2.084, 4.341, 23.674], [5.587, 2.965, 22.206], [2.123, 4.416, 15.522], [3.973, 0.655, 18.012], [1.855, 7.95, 16.429], [0.335, 5.633, 23.298], [2.153, 5.684, 19.696], [3.834, 4.373, 21.72], [0.336, 0.377, 23.289], [9.017, 8.507, 20.098], [9.3, 0.47, 19.349], [7.246, 3.189, 18.315], [0.335, 4.375, 21.719], [5.585, 4.342, 23.674], [7.336, 4.375, 21.719], [2.12, 8.446, 20.002], [0.336, 1.852, 21.91], [9.088, 9.586, 23.653], [2.084, 6.783, 23.719], [0.214, 8.268, 18.331], [3.836, 7.097, 21.904], [0.335, 7.096, 21.902], [9.086, 8.212, 22.186], [7.351, 8.354, 18.147], [9.154, 3.214, 19.947], [2.088, 2.966, 22.205], [9.087, 1.526, 23.727], [7.335, 7.096, 21.902], [7.338, 1.851, 21.911], [9.748, 1.452, 16.259], [7.223, 0.761, 17.966], [0.376, 4.452, 19.529], [5.589, 1.526, 23.728], [2.087, 9.588, 23.654], [9.042, 5.742, 19.964], [3.779, 3.172, 17.966], [3.831, 9.622, 21.701], [8.067, 4.913, 12.782], [2.513, 8.67, 13.403], [9.008, 6.061, 13.831], [4.147, 4.438, 16.056], [1.964, 1.833, 15.979], [0.236, 5.844, 18.043], [6.04, 6.663, 14.129], [6.342, 9.715, 13.274], [2.235, 4.226, 12.496], [5.875, 3.856, 16.452], [4.913, 0.182, 15.293], [7.506, 4.695, 16.381], [1.61, 5.347, 13.893], [1.245, 10.384, 17.505], [3.328, 1.12, 14.632], [4.114, 2.716, 15.023], [10.347, 4.854, 14.653], [3.898, 8.287, 18.198], [9.03, 3.724, 16.558], [1.967, 9.916, 14.808], [0.175, 2.908, 15.644], [0.195, 6.402, 12.81], [4.67, 5.513, 14.724], [10.089, 9.139, 15.759]]}, "structure_after_r2SCAN": {"cell_angstrom": [10.5, 10.5, 29.0], "elements": "Si O O O O Si O Si O O O O O O O O Si O O O O Si Si O Si Si Si Si O O O O O O O O O Si O O O Si Si O O O Si O Si Si Si Si O O Si O O O O O O O Si Si O O Si Si O Si O O O O O O O Hf O O O O O O Hf Hf Hf Hf Hf Hf Hf O O Hf Hf Hf Hf Hf Hf Hf Hf Hf Hf O O O O O Hf O O O Hf O O Hf O O O O O O O O O O O O O Hf O O Hf O O O O O Hf O O O O O O Ga Ga Nb O O Ga O O O O Ga Nb O Nb O O O O O Nb O O O", "tags": "000001100110010111111111100010001000000110111110011101001001010011111110221112121112121112222121111112212212211121221112221222122211222211122112111111111111111111111111", "positions_angstrom": [[9.438, 1.567, 7.408], [3.667, 6.087, 7.568], [10.252, 8.343, 5.788], [7.912, 2.169, 7.561], [0.241, 3.894, 8.689], [1.37, 9.044, 15.942], [4.282, 5.378, 17.404], [0.986, 3.529, 7.316], [6.335, 0.138, 7.323], [5.973, 6.722, 12.253], [5.645, 0.982, 11.635], [3.45, 8.221, 9.091], [4.907, 9.695, 5.431], [9.39, 4.122, 10.72], [9.073, 8.654, 8.287], [7.778, 9.634, 15.343], [0.79, 7.158, 11.361], [9.489, 10.363, 13.521], [1.012, 5.837, 10.408], [8.777, 7.771, 13.699], [4.03, 9.798, 12.884], [6.116, 7.4, 10.814], [9.086, 9.135, 14.494], [2.006, 8.143, 11.648], [10.27, 5.024, 9.712], [6.342, 1.71, 7.678], [2.511, 9.424, 8.501], [1.383, 8.343, 5.991], [2.826, 1.531, 12.724], [2.467, 2.821, 7.438], [5.47, 8.047, 7.371], [5.261, 2.635, 6.862], [6.81, 3.372, 11.094], [9.355, 0.16, 6.628], [1.267, 4.969, 6.642], [10.402, 2.577, 6.552], [9.43, 6.233, 9.028], [3.481, 10.419, 5.843], [10.253, 1.352, 8.802], [1.784, 10.344, 9.596], [5.358, 6.584, 9.613], [2.72, 5.62, 6.321], [2.78, 2.724, 11.609], [8.643, 2.217, 12.438], [5.865, 1.848, 9.207], [5.482, 8.917, 10.834], [9.859, 1.206, 12.752], [7.583, 8.795, 6.042], [6.082, 9.27, 6.507], [5.658, 2.318, 10.718], [5.443, 9.949, 12.049], [9.03, 7.686, 9.569], [2.229, 6.995, 5.557], [10.519, 0.717, 11.369], [9.071, 9.065, 6.698], [2.196, 9.582, 5.272], [1.74, 2.341, 10.433], [1.453, 8.596, 7.597], [3.56, 4.339, 5.655], [7.624, 7.637, 10.309], [3.37, 10.364, 7.483], [10.118, 8.063, 10.711], [4.518, 7.212, 8.38], [3.714, 2.834, 6.341], [5.783, 7.918, 15.093], [7.785, 5.848, 15.069], [6.284, 9.417, 14.744], [8.252, 3.659, 11.77], [0.344, 2.127, 13.726], [0.804, 1.069, 10.009], [4.22, 3.021, 10.96], [3.457, 1.497, 5.412], [0.667, 9.195, 21.416], [4.171, 1.421, 21.625], [7.693, 5.456, 17.698], [0.818, 2.616, 17.74], [5.947, 0.056, 19.624], [7.67, -0.052, 23.005], [5.792, 2.785, 19.787], [7.666, 9.194, 21.418], [2.398, 0.11, 19.551], [2.898, 6.714, 13.748], [2.463, 2.772, 19.707], [5.918, 6.355, 23.436], [7.646, 4.203, 19.408], [4.169, -0.053, 23.004], [9.211, 1.659, 17.819], [7.717, 9.447, 19.243], [2.332, 6.809, 17.963], [2.418, 7.786, 21.901], [9.419, 2.539, 21.921], [9.417, 3.913, 23.39], [2.42, 1.098, 23.44], [9.404, 6.712, 18.261], [5.919, 7.785, 21.901], [0.754, 9.404, 19.311], [2.525, 1.383, 17.93], [5.902, 1.474, 18.182], [5.914, 6.829, 18.083], [4.129, 4.142, 19.27], [4.172, 9.399, 19.309], [7.668, 5.205, 23.015], [4.168, 5.206, 23.015], [5.951, 8.046, 19.74], [9.418, 6.354, 23.436], [5.917, 9.16, 23.368], [5.865, 5.352, 19.478], [2.416, 3.913, 23.39], [5.92, 2.537, 21.922], [2.387, 4.2, 15.352], [4.264, 0.279, 17.784], [2.078, 7.598, 16.135], [0.668, 5.204, 23.014], [2.477, 5.29, 19.402], [4.166, 3.945, 21.436], [0.669, -0.052, 23.004], [9.334, 8.086, 19.819], [9.619, 0.068, 19.093], [7.548, 2.79, 18.048], [0.667, 3.946, 21.434], [5.918, 3.913, 23.389], [7.669, 3.947, 21.435], [2.441, 8.034, 19.719], [0.669, 1.423, 21.625], [9.421, 9.158, 23.369], [2.417, 6.354, 23.434], [0.533, 7.873, 18.069], [4.169, 6.669, 21.619], [0.667, 6.668, 21.617], [9.419, 7.784, 21.901], [7.668, 7.958, 17.864], [9.479, 2.805, 19.676], [2.42, 2.537, 21.921], [9.419, 1.097, 23.443], [7.668, 6.668, 21.618], [7.67, 1.423, 21.626], [10.091, 1.186, 16.036], [7.555, 0.366, 17.725], [0.704, 4.087, 19.255], [5.921, 1.098, 23.443], [2.42, 9.16, 23.369], [9.382, 5.331, 19.675], [4.112, 2.802, 17.664], [4.164, 9.194, 21.416], [8.139, 4.854, 12.81], [2.786, 8.473, 13.222], [9.239, 5.966, 13.761], [4.473, 4.064, 15.78], [2.289, 1.565, 15.759], [0.564, 5.458, 17.753], [6.341, 6.516, 14.011], [6.562, 9.59, 13.143], [2.312, 4.084, 12.409], [6.205, 3.423, 16.133], [5.137, 0.032, 15.158], [7.764, 4.372, 16.125], [1.832, 5.234, 13.797], [1.528, 10.03, 17.272], [3.532, 0.891, 14.386], [4.371, 2.522, 14.574], [10.576, 4.743, 14.568], [4.207, 7.911, 17.916], [9.308, 3.439, 16.367], [2.192, 9.655, 14.614], [0.448, 2.748, 15.5], [0.408, 6.391, 12.797], [5.032, 5.295, 14.621], [10.311, 8.847, 15.54]]}, "run_times": ["melt and quench of 2 cells with the learned potential PET-MAD, 64 runs (168 atoms): 3,096 to 5,842 s each on 4 vCPUs (AMD EPYC, Intel Xeon).", "r²SCAN relaxation, 127 runs (168 atoms): 116 to 860 s each on 16 vCPUs (AMD EPYC, Intel Xeon).", "HSE06 single point, 4 runs (168 atoms): 423 to 811 s each on 16 vCPUs (AMD EPYC, Intel Xeon)."]}